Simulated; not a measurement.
{"formula": "ZnMoO4", "space_group": "P2/c", "property": "barrier to an ion's migration", "of": {"ion": "Zn", "charge": 2, "mechanism": "vacancy", "path": "the easiest"}, "method": {"name": "HSE06 in a supercell, on paths from nudged elastic bands in the learned potential PET-MAD", "program": "The DFT code, with UPET 0.3.1 and ASE 3.30 for the paths", "known_error": "In our tests on 21 barriers of charged defects in insulators, nearly all of them vacancies, HSE06 missed the measured one by 0.16 eV on average and was too low in 17, where r²SCAN missed by 0.13 eV."}, "notes": ["The barrier is the least energy, above the lowest form of one isolated vacancy, at which the hops that were found join into an endless path. The energy to make the vacancy, its binding to other defects, and zero-point motion are left out.", "The supercell has 48 atoms and repeats every 8.9 Å, with the crystal's lattice held. The vacancy is made by removing Zn²⁺, against a uniform background charge, so no polaron goes with it. The lattice is r²SCAN's, and HSE06's own could give another barrier. The potential has no notion of charge, so its own energies may be those of another charge.", "The potential's own figures and the size corrections come from structures that the learned potential PET-MAD relaxed and DFT didn't. The potential was trained on r²SCAN, and has no notion of charge.", "Each energy has its own size correction, for the strain between the defect and its periodic copies, which the potential finds in a cell of 288 atoms. By a sum over point charges, the charge's interaction with its copies makes the barrier too high by about 1.2 eV divided by the static permittivity, which wasn't calculated.", "HSE06 samples the supercell's whole zone with one special k-point.", "The search follows a limited number of forms and hops, and can miss a lower path.", "Fixed settings of the search for hops, unless a run says otherwise: BFGS relaxes the defect's forms to 0.015 eV/Å or for 150 steps, whichever comes first. Each hop is first relaxed halfway along, in up to 5 of the roomiest ways past the atoms in between. Only hops that may bear on a barrier, and a few more, get a band, by one of those ways. Another way gets one only if its middle lies below that band's top, so a lower way can be missed. A band starts with 5 to 9 images between its ends, and has springs of 1 eV/Å² and the improved tangent. FIRE moves it to 0.3 eV/Å or for 25 steps, and then, with its top image climbing and looser limits for the others, to 0.04 eV/Å or for 80 steps. A band that passes a resting place is split there. A top image that hasn't settled is then moved on its own, by BFGS. A hop is given up if its ends relax to other places, if over 0.12 eV/Å is left on its top image, or if an atom jumps over 2.2 Å between images. In a larger cell BFGS relaxes each form and saddle to 0.01 eV/Å or for 110 steps, with a saddle kept from moving along its band. Any band still running 120 minutes into the search is stopped, and so is any relaxation at 180 minutes.", "Fixed settings of DFT's correction of a hop: it takes up to 10 quasi-Newton steps, which start from the potential's force constants and move no atom over 0.2 Å. They end once the next is predicted to change the energy by under 0.02 eV, or 0.06 after the last that is allowed, and that change is added. A saddle whose first forces reach 0.15 eV/Å (rms) is also tested by a step off it, if any step is left. HSE06 takes its own such steps after the semilocal functional's, from that one's geometry and force constants wherever it has settled the cell.", "The remaining notes are on the crystal's structure and ground state.", "The gap in r²SCAN is typically 20 to 30% too narrow, by our tests."], "structure": {"cell": {"a": 4.677, "b": 5.742, "c": 4.869, "beta": 90.12}, "sites": [["Zn", "2e", 0, 0.1873, 0.25], ["Mo", "2f", 0.5, 0.6898, 0.25], ["O", "4g", 0.2444, 0.1233, 0.5942], ["O", "4g", 0.2825, 0.3945, 0.0598]], "relaxed_in": "r²SCAN", "starting_structure": "a calculated one from the Materials Project"}, "values": {"barrier_eV": 1.14, "path_crosses_the_crystal": "along c", "hops_calculated_in_DFT": [{"between": "two Zn sites", "length_Å": 3.25, "direction": "in the bc plane", "saddle_above_the_lowest_form_eV": 1.14}], "neighbours_of_the_moving_ion": {"at_the_limiting_saddle": "2 O at 1.78 Å", "nearest_other_atom_there": "O at 2.12 Å", "nearest_O_there_had_they_not_moved": "1.42 to 1.46 Å", "nearest_O_when_it_is_on_its_lattice_site": "6 at 2.01 to 2.25 Å"}, "size_correction_in_the_barrier_eV": -0.22, "by_the_learned_potential_alone": {"barrier_eV": 1.21, "energies_along_the_limiting_hop_without_size_correction_eV": [0.0, 0.4, 1.1, 1.43, 1.14, 0.44, 0.01], "limiting_hop_bows_by_Å": 0.0}}, "ground_state": {"method": "r²SCAN", "program": "dft", "energy_above_hull_meV_per_atom": 0, "magnetic_order": "none"}, "notes_on_the_results": {"notes": ["For comparison, r²SCAN by the DFT code puts the limiting saddle 1.25 eV above the same form of the vacancy, with the same correction for the cell's size, where HSE06 has 1.14.", "On the vacancy as r²SCAN had relaxed it, HSE06 found forces of 0.64 eV/Å (rms), and took 1 step, which moved atoms by up to 0.07 Å. On the saddle as r²SCAN had relaxed it, HSE06 found forces of 0.65 eV/Å (rms), and took 1 step, which moved atoms by up to 0.14 Å.", "Of 7 candidate hops, the potential has a finished band for 5. With no correction for the cell's size, it has the limiting hop's top at 1.43 eV. The lowest hops that this calculation left to the potential are one of 4.34 Å in the bc plane, with its top at 1.64 eV; one of 4.68 Å along a, at 1.99 eV; one of 4.87 Å along c, at 2.16 eV. Those with no finished band include one of 5.70 Å, whose roughly relaxed middle lies at 3.46 eV.", "HSE06's barrier was sought only for the easiest path. In the semilocal functional, the easiest path takes 1.25 eV, and joining hops into one network in all three directions takes 1.69 eV, by a calculation that rests partly on structures which only the potential relaxed.", "In the supercell the potential has 1.43 eV for the saddle that limits its own easiest path, and on the same structures, with no atom moved, a second potential, PET-OMat, has 1.59 eV."]}, "run_times": {"this_property": ["HSE06 single point, 6 runs: from 10 s (12 atoms, 48 k-points) to 24 s (47 atoms, 1 k-point, charged cell) on 16 vCPUs (AMD EPYC), summing to 1.9 min.", "r²SCAN single point, 6 runs: from 6 s (12 atoms, 48 k-points) to 14 s (47 atoms, 1 k-point, charged cell) on 4 vCPUs (AMD EPYC), summing to 67 s.", "The learned potential PET-MAD, relaxations and nudged elastic bands for a vacancy's hops, then single points of the smaller cell in PET-OMat (47 atoms, at least 5 paths, minima and saddles relaxed again with 287 atoms): 8.7 min on 16 vCPUs (AMD EPYC).", "The learned potential PET-MAD, finite-difference Hessian to precondition DFT's steps, 2 runs (47 atoms): 28 s each on 4 vCPUs (Intel Xeon).", "Together these used 3.0 vCPU-hours."]}}